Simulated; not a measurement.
{"formula": "Mg4Pt5In", "space_group": "P4/mmm", "property": "relaxed structure and formation energy", "method": {"name": "r²SCAN", "program": "our DFT code", "known_error": "On alloys and other crystals with few anions or none in our tests, it missed measured formation enthalpies by 0.05 eV per atom and volumes by 1.5% on average. Its competing phases and elements may have used any of our builds. Put on one zero, their energies agreed within 0.13 meV per atom in nine of ten, but about one magnetic run in fifty ended in another state."}, "notes": ["A learned potential took the relaxation's first steps, and DFT finished it. No distortion of lower symmetry was looked for, except any that an order of spins or orbitals brings, so the crystal may be unstable against one.", "The values with spin–orbit coupling rest on a further run, with no atom moved. All the others leave it out. In our tests on six compounds, our DFT code and VASP differed by 0.01 eV per atom on average in the coupling's effect on the formation energy.", "The hull is built from a list of measured and predicted phases of these elements, in the same method. Most of those were relaxed by a learned potential and then loosely by DFT, which in a few left the potential's cell as it was.", "In our tests the cohesive energies of 22 transition metals missed by 0.4 eV per atom on average, and a compound carries its elements' errors in proportion.", "The states at the Fermi level are averaged over about 0.1 eV.", "A label such as Mg1 counts that element's sites, in the structure's order.", "The formation energy is relative to hcp Mg, fcc Pt and tetragonal In.", "Our list of phases has no other structure of this formula, so none was compared."], "structure": {"cell": {"a": 2.982, "c": 17.866}, "sites": [["Mg", "2g", 0, 0, 0.0977], ["Mg", "2g", 0, 0, 0.2923], ["Pt", "1c", 0.5, 0.5, 0], ["Pt", "2h", 0.5, 0.5, 0.1955], ["Pt", "2h", 0.5, 0.5, 0.3934], ["In", "1b", 0, 0, 0.5]], "relaxed_in": "r²SCAN", "before_relaxation": {"source": "a calculated one from the Alexandria database", "space_group": "P4/mmm", "cell": {"a": 2.988, "c": 18.258}, "sites": [["Mg", "2g", 0, 0, 0.098], ["Mg", "2g", 0, 0, 0.2929], ["Pt", "1c", 0.5, 0.5, 0], ["Pt", "2h", 0.5, 0.5, 0.1959], ["Pt", "2h", 0.5, 0.5, 0.3934], ["In", "1b", 0, 0, 0.5]]}}, "values": {"formation_energy_eV_per_atom": -0.824, "energy_above_hull_meV_per_atom": 30, "cohesive_energy_eV_per_atom": 4.59, "band_gap_eV": 0.0, "states_at_fermi_level_per_eV_per_atom": 0.24, "unenhanced_sommerfeld_coefficient_mJ_per_K2_per_mol_of_atoms": 0.57, "density_g_per_cm3": 12.41, "volume_Å3_per_atom": 15.89, "magnetic_order": "none", "formation_energy_with_spin_orbit_eV_per_atom": -0.785, "band_gap_with_spin_orbit_eV": 0.0, "states_at_fermi_level_with_spin_orbit_per_eV_per_atom": 0.25, "dimensions_of_bonding": 3, "is_polar": false, "nearest_neighbours_Å": {"Mg–Pt": 2.73, "Pt–In": 2.84}, "neighbours": {"Mg1": "8 Pt at 2.74 Å and 4 Mg at 2.98 Å [cuboctahedron]", "Mg2": "8 Pt (4 at 2.73 and 4 at 2.78 Å) and 4 Mg at 2.98 Å [cuboctahedron]", "Pt1": "8 Mg at 2.74 Å and 4 Pt at 2.98 Å [cuboctahedron]", "Pt2": "8 Mg (4 at 2.73 and 4 at 2.74 Å) and 4 Pt at 2.98 Å [cuboctahedron]", "Pt3": "4 Mg at 2.78 Å, 4 In at 2.84 Å and 4 Pt at 2.98 Å [cuboctahedron]", "In": "8 Pt at 2.84 Å and 4 In at 2.98 Å [cuboctahedron]"}, "shortest_distances_of_other_pairs_Å": {"Mg–In": 3.71}, "lowest_mixture_of_other_formulas": [{"formula": "MgPt", "space_group": "P4/mmm", "share_of_atoms": 0.8, "formation_energy_eV_per_atom": -0.912, "structure_is_by_analogy": true}, {"formula": "PtIn", "space_group": "P6_3/mmc", "share_of_atoms": 0.2, "formation_energy_eV_per_atom": -0.626, "structure_is_from": "OQMD"}], "energy_above_that_mixture_meV_per_atom": 30}, "notes_on_the_results": {"notes": ["The relaxed crystal is itself among the listed phases, one from Alexandria.", "No lower state came from starting with parallel spins."]}, "run_times": {"relaxation_and_ground_state": ["The learned potential PET-MAD, first guess at the structure, which DFT may not use (10 atoms): 18 s on 4 vCPUs (AMD EPYC).", "Our DFT code, r²SCAN single point, 5 runs (10 atoms): from 8 s (196 k-points, light settings) to 16 s (576 k-points) on 4 vCPUs (AMD EPYC), summing to 60 s.", "Our DFT code, r²SCAN relaxation (10 atoms, 288 k-points, 5 steps): 10 s on 16 vCPUs (AMD EPYC).", "Our DFT code, r²SCAN single point with band energies (10 atoms, 507 k-points, bands at 155 k-points): 11 s on 16 vCPUs (AMD EPYC).", "Our DFT code, r²SCAN single point with density of states (10 atoms, 162 k-points, 1,296-point k-mesh for the density of states): 21 s on 4 vCPUs (AMD EPYC).", "Our DFT code, r²SCAN+SOC single point with density of states (10 atoms, 162 k-points, 1,296-point k-mesh for the density of states): 19 s on 16 vCPUs (AMD EPYC).", "Together these used 17 vCPU-minutes."]}}